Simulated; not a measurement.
{"formula": "Cd3ZnS4", "space_group": "P-43m", "property": "vacancy", "of": {"defect": "Cd vacancy", "charge": 0}, "method": {"name": "r²SCAN supercell, relaxed in a fixed cell", "program": "dft", "known_error": "In 25 pure metals the vacancy's energy was 0.3 eV from the measured one on average and up to 1.1 eV off, and five vacancies other than O's in compounds with a gap were 0.2 to 1.1 eV too low; no alloy or metallic compound was checked, and of magnetic compounds only two oxides, whose O vacancies were 0.3 and 0.9 eV too high."}, "notes": ["It is in a supercell of 64 atoms that repeats every 11.5 Å.", "In the compound the chemical potential of Cd is at most its element's, and wherever it is lower, the vacancy costs less by as much.", "Only the neutral defect was calculated, though in a crystal with a gap a charged one may cost less.", "The remaining notes are on the crystal's structure and ground state.", "The gap in r²SCAN is typically 20 to 30% too narrow, by our tests."], "caution": "Some of these results are doubtful; see the notes after them.", "structure": {"cell": {"a": 5.753}, "sites": [["Cd", "3c", 0, 0.5, 0.5], ["Zn", "1a", 0, 0, 0], ["S", "4e", 0.2365, 0.2365, 0.2365]], "relaxed_in": "r²SCAN", "starting_structure": "a calculated one from the Materials Project"}, "values": {"formation_energy_with_its_atom_put_in_its_element_eV": 4.08, "element_as": "hcp Cd (space group P6_3/mmc)", "change_of_net_moment_muB": 0.0}, "ground_state": {"method": "r²SCAN", "program": "dft", "energy_above_hull_meV_per_atom": 13, "magnetic_order": "none"}, "notes_on_the_results": {"notes": ["With no atom moved, it would take 4.72 eV in a run without spin, and perhaps far less with spin.", "Relaxing moves the nearest atoms: 4 S by 0.12 to 0.69 Å inwards. That counts only the distance from the site, and the whole move is up to 1.10 Å. The only distance that shortens by 0.4 Å or more, to under 3.6 Å, is S–S, from 4.29 to 2.11 Å.", "The crystal's gap in r²SCAN is 1.74 eV, and the vacancy leaves no level deep in it, and no free electrons or holes. Its filled levels lie up to about 0.1 eV above the valence band.", "A learned potential (PET-OMat) gave DFT its first guess, and found no other low minimum by pushing the atoms around this vacancy. Two further starting structures for DFT had a new bond between two of the vacancy's anions. One of those gave the lowest form. Also relaxed: the same site from a starting structure with bonded anions, 0.30 eV higher (its largest move is S's 0.98 Å and its shortest new contact is S–S at 2.13 Å); the same site from its first guess, 0.36 eV higher (its largest move is S's 0.12 Å)."]}, "run_times": {"this_property": ["The learned potential PET-OMat, relaxations of a supercell with a vacancy (63 atoms, 1 defect position): 41 s on 16 vCPUs (AMD EPYC).", "r²SCAN relaxation in a fixed cell, 5 runs (4 k-points): from 15 s (63 atoms, 4 steps) to 27 s (64 atoms, 6 steps) on 16 vCPUs (AMD EPYC), summing to 1.9 min.", "r²SCAN single point, 10 runs (63 atoms): from 22 s to 48 s (both of those: 4 k-points, spin-polarised) on 16 vCPUs, summing to 5.0 min.", "r²SCAN single point, 3 runs: from 5 s (8 atoms, 32 k-points) to 29 s (63 atoms, 4 k-points) on 4 vCPUs (AMD EPYC), summing to 44 s.", "Together these used 2.0 vCPU-hours.", "Its runs, timed or not, include those on the perfect crystal, but not any shared ones behind its element's energy."]}}